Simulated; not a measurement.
{"formula": "Ag3VSe4", "space_group": "Pmn2_1", "property": "Bader charges", "method": {"name": "r²SCAN+rVV10, with Bader's analysis of the density", "program": "our DFT code", "known_error": "In our tests on over 100 crystals, our DFT code's and VASP's mean charges of an element differed by 0.01 e in the median, and by about 0.3 e at most, in perchlorates, where our DFT code's match a calculation with all the electrons."}, "notes": ["A Bader charge is not an oxidation state: in a salt it's usually smaller, and in an alloy it also counts how the atoms share the space.", "Our own script averages the atoms' charges, and gives any maximum of the density on a bond between two like atoms of a non-metal or metalloid to those atoms.", "The remaining notes are on the crystal's structure and ground state.", "r²SCAN+rVV10 puts Cu's and Ag's filled d levels too high, so such a compound's gap is typically 0.6 to 1.1 eV too narrow, and can close."], "structure": {"cell": {"a": 7.985, "b": 7.068, "c": 7.009}, "sites": [["Ag", "2a", 0, 0.1456, 0], ["Ag", "4b", 0.2518, 0.3169, 0.489], ["V", "2a", 0, 0.8207, 0.5173], ["Se", "2a", 0, 0.1245, 0.6302], ["Se", "2a", 0, 0.8242, 0.1932], ["Se", "4b", 0.2367, 0.6658, 0.6216]], "relaxed_in": "r²SCAN+rVV10", "starting_structure": "a calculated one from the Alexandria database"}, "values": {"mean_charges_e": {"Ag": 0.38, "V": 1.44, "Se": -0.64}, "mean_basin_volumes_Å3": {"Ag": 22.5, "V": 11.2, "Se": 29.8}}, "ground_state": {"method": "r²SCAN+rVV10", "program": "our DFT code", "energy_above_hull_meV_per_atom": 59, "magnetic_order": "none"}, "run_times": {"this_property": ["Our DFT code, r²SCAN+rVV10 single point with Bader charges (16 atoms, 96 k-points): 1.9 min on 4 vCPUs (Intel Xeon)."]}}